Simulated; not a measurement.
{"formula": "Y5Zn", "space_group": "C2/m", "property": "plasma frequency and Fermi velocity", "method": {"name": "r²SCAN", "program": "The DFT code and BoltzTraP2 26.3.1", "known_error": "In our tests on 28 metals, its plasma frequencies missed the measured ones by 13% in the median and were mostly too high, most of all in the magnets Fe and FeSn, at 1.7 and 2.6 times the measured."}, "notes": ["BoltzTraP2 interpolated the bands from 1366 irreducible k-points. The sums over the Fermi surface are at 300 K, without spin–orbit coupling. The plasma frequency is Drude's, unscreened. All electrons are taken to have one mean free path λ, which isn't calculated. Correlations that make electrons heavier are left out.", "These are the figures of the magnetic order that is given, and can change much with that order.", "The remaining notes are on the crystal's structure and ground state.", "r²SCAN can give a metal moments that are too large, or that the real one lacks, and can choose the wrong order."], "values": {"plasma_frequency_eV": 2.02, "rms_fermi_velocity_1e5_m_per_s": 2.12, "resistivity_times_mean_free_path_1e-16_ohm_m2": 27.8, "lowest_plasma_frequency_eV": 1.58, "highest_plasma_frequency_eV": 2.57, "resistivity_times_mean_free_path_along_best_axis_1e-16_ohm_m2": 18.3, "resistivity_times_mean_free_path_along_worst_axis_1e-16_ohm_m2": 42.3}, "structure": {"cell": {"a": 12.411, "b": 3.67, "c": 8.606, "beta": 113.31}, "sites": [["Y", "2a", 0, 0, 0], ["Y", "4i", 0.3315, 0, 0.2075], ["Y", "4i", 0.3635, 0, 0.6334], ["Zn", "2c", 0, 0, 0.5]], "relaxed_in": "r²SCAN", "starting_structure": "a calculated one from the Alexandria database"}, "ground_state": {"method": "r²SCAN", "program": "dft", "energy_above_hull_meV_per_atom": 53, "magnetic_order": "antiferromagnetic"}, "notes_on_the_results": {"notes": ["The plasma frequency is 2.57 eV along b, 1.76 at 2° from a and 1.58 at 2° from the normal to the ab plane, with a root mean square of 2.02. On their own k-mesh, these sums have 1.04 states per eV and atom at the Fermi level.", "The resistivity times λ is 18.3 × 10⁻¹⁶ Ω m² along b, 33.9 at 8° from a and 42.3 at 8° from the normal to the ab plane, with a harmonic mean of 27.8."]}, "run_times": {"this_property": ["r²SCAN single point with band energies, 8 runs (12 atoms, 300 k-points, spin-polarised): from 52 s (bands at 74 k-points) to 2.5 min (bands at 683 k-points) on 16 vCPUs, summing to 12 min.", "BoltzTraP2, band interpolation and Boltzmann transport, 4 runs (12 atoms, 22 bands): from 5 s (74 irreducible k-points) to 15 s (1,366 irreducible k-points) on 4 vCPUs (AMD EPYC), summing to 32 s.", "Together these used 3.4 vCPU-hours."]}}